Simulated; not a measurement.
{"formula": "BaNiFeF7", "space_group": "Cc", "property": "magnetic ground state among collinear orders", "method": {"name": "r²SCAN+U (U = 2.4 eV on Ni and 2.5 eV on Fe)", "program": "dft", "known_error": "On oxides and halides with a U in our tests, it told rightly whether a magnet has a net moment or is an antiferromagnet in 158 of 184, missed measured ordered moments by 0.3 μB on average, and gave an order to 10 of 11 that really have none. Its competing phases and elements may have used one too. Put on one zero, their energies agreed within 0.13 meV per atom in nine of ten, but about one magnetic run in fifty ended in another state."}, "notes": ["The moments are spins alone, and a site's is that within a sphere whose radius is about 0.4 of its atom's shortest bond.", "A label such as F1 counts that element's sites, in the structure's order.", "In our tests on five chlorides and bromides, the gap in r²SCAN with a U was up to 1.5 eV too narrow. We have tested no fluoride, whose gap may be several eV too narrow."], "caution": "Some of these results are doubtful; see the notes after them.", "values": {"magnetic_order": "antiferromagnetic", "kind_of_order_is_decided_in_this_method": true, "net_moment_μB_per_formula_unit": 0.0, "site_moments_μB": {"Ni": [1.72, -1.72], "Fe": [4.02, -4.02], "F1": [0.06, -0.06], "F3": [0.12, -0.12], "F4": [0.07, -0.07], "F5": [0.07, -0.07], "F7": [0.04, -0.04]}, "list_of_orders": [{"order": "the ground state's order (spins opposed in all of the Fe–Ni pairs at 3.10 Å, all of the Ni–Ni pairs at 3.44 Å and all of the Fe–Ni pairs at 3.63 Å)", "energy_meV_per_magnetic_atom": -21}, {"order": "spins opposed in none of the Fe–Ni pairs at 3.10 Å, all of the Ni–Ni pairs at 3.44 Å and all of the Fe–Ni pairs at 3.63 Å", "energy_meV_per_magnetic_atom": -20}, {"order": "spins opposed in half of the Fe–Ni pairs at 3.10 Å, none of the Ni–Ni pairs at 3.44 Å and half of the Fe–Ni pairs at 3.63 Å", "energy_meV_per_magnetic_atom": -17.2}, {"order": "Fe opposed to Ni (spins opposed in all of the Fe–Ni pairs at 3.10 Å, none of the Ni–Ni pairs at 3.44 Å and all of the Fe–Ni pairs at 3.63 Å)", "energy_meV_per_magnetic_atom": -7.7}, {"order": "parallel spins", "energy_meV_per_magnetic_atom": 0}]}, "structure": {"cell": {"a": 10.822, "b": 9.839, "c": 5.569, "beta": 117.77}, "sites": [["Ba", "4a", 0, 0.1808, 0], ["Ni", "4a", 0.1925, 0.3968, 0.6271], ["Fe", "4a", 0.3164, 0.1139, 0.8651], ["F", "4a", 0.0018, 0.3085, 0.507], ["F", "4a", 0.1271, 0.4415, 0.2412], ["F", "4a", 0.139, 0.0415, 0.7683], ["F", "4a", 0.2581, 0.2796, 0.9809], ["F", "4a", 0.2576, 0.2119, 0.5267], ["F", "4a", 0.3745, 0.0461, 0.2374], ["F", "4a", 0.3807, 0.4586, 0.7348]], "relaxed_in": "r²SCAN+U (U = 2.4 eV on Ni and 2.5 eV on Fe)", "starting_structure": "a calculated one from the Open Quantum Materials Database"}, "ground_state": {"method": "r²SCAN+U", "program": "dft", "energy_above_hull_meV_per_atom": 12}, "notes_on_the_results": {"notes": ["By their coarse meshes of k-points, the list's energies can be several meV off.", "Spins are opposed in all of the Fe–Ni pairs at 3.11 Å and in all of the Ni–Ni pairs at 3.45 Å.", "This is the lowest state found from 12 collinear starts. The list's distances and energies, per Ni or Fe atom, are from rougher runs with fewer k-points, on the structure relaxed from parallel spins. With the two compared states relaxed and with the full k-points, this state lies 22 meV per Ni or Fe atom below parallel spins. The list leaves out further states, from −14.8 up."]}}